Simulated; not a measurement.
{"material": "CuPd(110) on AlF₃(01−12) (rhombohedral trifluoride structure)", "family": "metal films on oxides and halides", "design": {"metal": "CuPd(110)", "substrate": "AlF3(01-12)"}, "interface": "CuPd(110) on AlF₃(01−12) (rhombohedral trifluoride structure)", "metal_structure": "caesium chloride", "model": "A clean film on a clean face, at 0 K. It is strained to a common cell with at least six of its atoms to a layer, and never to a smaller one or a multiple of that, even where the two lattices match, so it usually meets the face at many different sites. The work of adhesion is the work to part them, or twice the metal's surface energy if that is less. The contact angle follows from it by the Young–Dupré equation.", "method": "r²SCAN+rVV10 with PAW at 450 eV, in the DFT code. The learned potential PET-MAD searched for the face's reconstruction and the film's placing, and DFT relaxed the lowest that it found, with the ceramic's lower half held and the film's outer layers rigid. There is no dipole correction. Each material's crystal and surface energy, and an insulator's band edges, were calculated once beforehand, and aren't among this design's timed runs.", "check_against_measurements": {"summary": "The work of adhesion was compared with published wetting, mostly read at second hand (Harding 1970, Ogino 1973, Li 1992, Gladkikh 2015, and others). Nearly all is of liquid drops, whose works were divided by 0.78, the median ratio of the liquids' measured tensions to the calculated surface energies. On 46 pairs, changes were 0.73 J/m² off, against 0.84 for predicting none, but changes of substrate alone were no better than predicting none, and Fe, Co and Ni on silica came out about 1 J/m² too low. So the least change is supported only for a change of metal. A single contact angle, fitted to all pairs, does better, at 0.60. Pairs that reacted in the laboratory were left out, though some are allowed here, such as Ti on MgO. The angle was not scored, and the height and the barrier are unchecked. Three pairs that were found later, on Y₂O₃ and BaTiO₃, were missed by 0.4 to 0.6 J/m², and leave those figures nearly as they are. Only 16 of the listed crystals were compared, so the rest are unchecked, as are films of Sb, Bi and compounds.", "properties": {"work of adhesion": {"bar": "missed, with an error in a change of 0.73 J/m² where at most 0.45 was allowed, and 73% of signs right where 80% were needed", "least_change_taken_as_resolved": "0.8 J/m²"}}, "failed": {"a work of adhesion's change between two substrates": "an error in a change of 0.68 J/m², against a bar of 0.45 and 0.60 for predicting no change"}}, "warnings": ["This face is polar, so half of its outermost plane was moved to the slab's other side. A real one may be compensated otherwise.", "The film is perfectly ordered, and none of its elements is let gather at a face. Its contact angle is only formal."], "work_of_adhesion_J_per_m2": 0.39, "work_to_part_J_per_m2": 0.39, "work_to_part_before_sides_relax_J_per_m2": 0.42, "work_to_part_by_PET_MAD_J_per_m2": 0.28, "given_back_as_sides_relax_J_per_m2": {"film": 0.0, "ceramic": 0.02}, "contact_angle_degrees": 143, "metal_surface_energy_J_per_m2": 1.95, "ceramic_surface_energy_mean_of_both_faces_J_per_m2": 1.2, "first_layer_above_highest_ceramic_atom_angstrom": 2.21, "first_layer_to_nearest_ceramic_atom": {"Cu–F": {"least_angstrom": 2.19, "mean_angstrom": 3.0, "film_atoms": 6, "film_atoms_near_the_least": 1, "near_means_within_angstrom": 0.35}, "Cu–Al": {"least_angstrom": 3.79, "mean_angstrom": 4.13, "film_atoms": 6, "film_atoms_near_the_least": 3, "near_means_within_angstrom": 0.35}, "Pd–F": {"least_angstrom": 2.37, "mean_angstrom": 3.04, "film_atoms": 6, "film_atoms_near_the_least": 2, "near_means_within_angstrom": 0.35}, "Pd–Al": {"least_angstrom": 3.89, "mean_angstrom": 4.17, "film_atoms": 6, "film_atoms_near_the_least": 3, "near_means_within_angstrom": 0.35}}, "in_the_top_angstrom_of_a_cell_of_the_bare_face": "1 F", "area_angstrom2": 72.1, "film_principal_strains": [-0.0086, -0.0263], "angle_as_laid_between_film_shortest_in_plane_bond_and_face_shortest_repeat_degrees": 19.1, "k_mesh": [5, 2, 1], "electron_barrier_with_HSE06_edges_eV": 2.21, "ceramic_HSE06_gap_on_its_mesh_eV": 10.71, "barrier_range_over_the_middle_atoms_eV": 1.21, "barrier_definition": "The bulk's HSE06 conduction edge, lined up on the electrostatic potential at the slab's middle atoms, less the slab's r²SCAN+rVV10 Fermi level. The range is the span of those atoms' line-ups. That span is between single sites of a thin, relaxed slab, and isn't the mean's error. In 173 test designs the innermost atoms alone moved the mean by at most about 0.25 eV.", "bulk_HSE06_and_r2SCAN_edges_seconds_on_16_CPUs": 45, "crystals": ["AlF₃ is indexed in R-3c, with a = 4.802 Å, c = 12.491 Å, as DFT relaxed it. It started from the Crystallography Open Database's entry 1000467, which PET-MAD relaxed first.", "CuPd is indexed in Pm-3m, with a = 2.966 Å, as DFT relaxed it. It started from the Crystallography Open Database's entry 9008813, which PET-MAD relaxed first."], "structure_relaxed_by_PET_MAD": {"cell_angstrom": [[0.0, 5.002, 0.0], [-14.405, 0.0, 0.0], [0.0, 0.0, 30.057]], "elements": ["F", "F", "F", "F", "F", "F", "F", "F", "F", "Al", "Al", "Al", "Al", "Al", "Al", "F", "F", "F", "F", "F", "F", "F", "F", "F", "F", "F", "F", "F", "F", "F", "F", "F", "F", "Al", "Al", "Al", "Al", "Al", "Al", "F", "F", "F", "F", "F", "F", "F", "F", "F", "F", "F", "F", "F", "F", "F", "F", "F", "F", "Al", "Al", "Al", "Al", "Al", "Al", "F", "F", "F", "F", "F", "F", "F", "F", "F", "Pd", "Pd", "Pd", "Pd", "Pd", "Pd", "Cu", "Cu", "Cu", "Cu", "Cu", "Cu", "Pd", "Pd", "Pd", "Pd", "Pd", "Pd", "Cu", "Cu", "Cu", "Cu", "Cu", "Cu", "Pd", "Pd", "Pd", "Pd", "Pd", "Pd", "Cu", "Cu", "Cu", "Cu", "Cu", "Cu", "Pd", "Pd", "Pd", "Pd", "Pd", "Pd", "Cu", "Cu", "Cu", "Cu", "Cu", "Cu"], "positions_angstrom": [[-6.719, 2.199, 5.5], [-1.917, 2.199, 5.5], [-11.52, 2.199, 5.5], [-8.314, 0.629, 6.813], [-3.512, 0.629, 6.813], [-13.115, 0.629, 6.813], [-8.71, 3.173, 6.856], [-3.908, 3.173, 6.856], [-13.511, 3.173, 6.856], [-9.601, 4.584, 7.382], [-4.8, 4.584, 7.382], [-14.403, 4.584, 7.382], [-7.235, 2.1, 7.082], [-2.433, 2.1, 7.082], [-12.036, 2.1, 7.082], [-6.246, 3.596, 7.564], [-1.445, 3.596, 7.564], [-11.048, 3.596, 7.564], [-5.834, 0.99, 7.54], [-1.032, 0.99, 7.54], [-10.636, 0.99, 7.54], [-7.662, 2.004, 8.924], [-2.861, 2.004, 8.924], [-12.464, 2.004, 8.924], [-9.056, 4.514, 9.027], [-4.255, 4.514, 9.027], [-13.858, 4.514, 9.027], [-5.759, 2.928, 10.357], [-0.957, 2.928, 10.357], [-10.56, 2.928, 10.357], [-6.245, 0.427, 10.357], [-1.443, 0.427, 10.357], [-11.046, 0.427, 10.357], [-7.202, 1.911, 10.707], [-2.401, 1.911, 10.707], [-12.004, 1.911, 10.707], [-9.603, 4.412, 10.707], [-4.802, 4.412, 10.707], [0.0, 4.412, 10.707], [-8.169, 3.374, 11.115], [-3.367, 3.374, 11.115], [-12.968, 3.374, 11.113], [-8.63, 0.884, 11.116], [-3.83, 0.884, 11.114], [-13.431, 0.884, 11.115], [-5.289, 4.305, 12.521], [-0.477, 4.313, 12.524], [-10.08, 4.315, 12.529], [-6.632, 1.809, 12.417], [-1.822, 1.81, 12.411], [-11.421, 1.806, 12.411], [-8.218, 0.306, 13.945], [-3.407, 0.294, 13.887], [-13.014, 0.3, 13.921], [-8.645, 2.71, 13.912], [-3.848, 2.693, 13.907], [-13.448, 2.699, 13.888], [-9.649, 4.213, 14.313], [-4.836, 4.213, 14.296], [-0.038, 4.204, 14.309], [-7.18, 1.729, 14.052], [-2.38, 1.716, 14.042], [-11.985, 1.723, 14.039], [-6.304, 3.143, 14.63], [-1.503, 3.133, 14.612], [-11.112, 3.141, 14.615], [-5.889, 0.686, 14.651], [-1.094, 0.676, 14.658], [-10.696, 0.686, 14.662], [-9.136, 4.1, 15.947], [-4.295, 4.134, 15.906], [-13.899, 4.098, 15.922], [-11.738, 4.709, 18.231], [-23.742, 6.384, 18.226], [-14.14, 3.036, 18.172], [-18.938, 4.72, 18.186], [-16.541, 6.39, 18.194], [-21.327, 3.042, 18.197], [-14.143, 5.546, 18.204], [-11.748, 7.201, 18.204], [-16.529, 3.889, 18.243], [-21.334, 5.558, 18.2], [-18.935, 7.215, 18.208], [-23.737, 3.881, 18.082], [-12.932, 6.37, 20.329], [-10.506, 3.061, 20.293], [-15.326, 4.721, 20.344], [-20.123, 6.36, 20.328], [-17.726, 3.02, 20.341], [-22.545, 4.679, 20.295], [-12.933, 3.861, 20.315], [-10.53, 5.559, 20.331], [-15.315, 7.225, 20.295], [-20.126, 3.866, 20.311], [-17.734, 5.52, 20.302], [-22.519, 7.185, 20.32], [-11.721, 4.699, 22.459], [-23.725, 6.366, 22.459], [-14.122, 3.032, 22.459], [-18.924, 4.699, 22.459], [-16.523, 6.366, 22.459], [-21.324, 3.032, 22.459], [-14.122, 5.533, 22.459], [-11.721, 7.2, 22.459], [-16.523, 3.865, 22.459], [-21.324, 5.533, 22.459], [-18.924, 7.2, 22.459], [-23.725, 3.865, 22.459], [-12.922, 6.366, 24.556], [-10.521, 3.031, 24.556], [-15.322, 4.699, 24.556], [-20.124, 6.366, 24.556], [-17.723, 3.031, 24.556], [-22.525, 4.699, 24.556], [-12.922, 3.865, 24.557], [-10.521, 5.533, 24.557], [-15.322, 7.2, 24.557], [-20.124, 3.865, 24.557], [-17.723, 5.533, 24.557], [-22.525, 7.2, 24.557]]}, "structure_relaxed_by_DFT": {"cell_angstrom": [[0.0, 5.002, 0.0], [-14.405, 0.0, 0.0], [0.0, 0.0, 30.057]], "elements": ["F", "F", "F", "F", "F", "F", "F", "F", "F", "Al", "Al", "Al", "Al", "Al", "Al", "F", "F", "F", "F", "F", "F", "F", "F", "F", "F", "F", "F", "F", "F", "F", "F", "F", "F", "Al", "Al", "Al", "Al", "Al", "Al", "F", "F", "F", "F", "F", "F", "F", "F", "F", "F", "F", "F", "F", "F", "F", "F", "F", "F", "Al", "Al", "Al", "Al", "Al", "Al", "F", "F", "F", "F", "F", "F", "F", "F", "F", "Pd", "Pd", "Pd", "Pd", "Pd", "Pd", "Cu", "Cu", "Cu", "Cu", "Cu", "Cu", "Pd", "Pd", "Pd", "Pd", "Pd", "Pd", "Cu", "Cu", "Cu", "Cu", "Cu", "Cu", "Pd", "Pd", "Pd", "Pd", "Pd", "Pd", "Cu", "Cu", "Cu", "Cu", "Cu", "Cu", "Pd", "Pd", "Pd", "Pd", "Pd", "Pd", "Cu", "Cu", "Cu", "Cu", "Cu", "Cu"], "positions_angstrom": [[-6.719, 2.199, 5.5], [-1.917, 2.199, 5.5], [-11.52, 2.199, 5.5], [-8.314, 0.629, 6.813], [-3.512, 0.629, 6.813], [-13.115, 0.629, 6.813], [-8.71, 3.173, 6.856], [-3.908, 3.173, 6.856], [-13.511, 3.173, 6.856], [-9.601, 4.584, 7.382], [-4.8, 4.584, 7.382], [-14.403, 4.584, 7.382], [-7.235, 2.1, 7.082], [-2.433, 2.1, 7.082], [-12.036, 2.1, 7.082], [-6.246, 3.596, 7.564], [-1.445, 3.596, 7.564], [-11.048, 3.596, 7.564], [-5.834, 0.99, 7.54], [-1.032, 0.99, 7.54], [-10.636, 0.99, 7.54], [-7.662, 2.004, 8.924], [-2.861, 2.004, 8.924], [-12.464, 2.004, 8.924], [-9.056, 4.514, 9.027], [-4.255, 4.514, 9.027], [-13.858, 4.514, 9.027], [-5.759, 2.928, 10.357], [-0.957, 2.928, 10.357], [-10.56, 2.928, 10.357], [-6.245, 0.427, 10.357], [-1.443, 0.427, 10.357], [-11.046, 0.427, 10.357], [-7.202, 1.911, 10.707], [-2.401, 1.911, 10.707], [-12.004, 1.911, 10.707], [-9.603, 4.412, 10.707], [-4.802, 4.412, 10.707], [0.0, 4.412, 10.707], [-8.159, 3.385, 11.066], [-3.358, 3.386, 11.066], [-12.96, 3.385, 11.066], [-8.64, 0.896, 11.066], [-3.838, 0.896, 11.065], [-13.441, 0.896, 11.065], [-5.27, 4.318, 12.471], [-0.46, 4.313, 12.475], [-10.055, 4.316, 12.481], [-6.67, 1.806, 12.403], [-1.856, 1.813, 12.398], [-11.463, 1.811, 12.399], [-8.208, 0.311, 13.893], [-3.407, 0.315, 13.841], [-13.01, 0.309, 13.848], [-8.637, 2.718, 13.853], [-3.84, 2.717, 13.816], [-13.444, 2.715, 13.853], [-9.626, 4.214, 14.29], [-4.816, 4.219, 14.268], [-0.024, 4.222, 14.282], [-7.184, 1.733, 14.075], [-2.389, 1.736, 14.065], [-11.993, 1.729, 14.064], [-6.286, 3.162, 14.551], [-1.493, 3.164, 14.551], [-11.095, 3.156, 14.549], [-5.864, 0.688, 14.584], [-1.073, 0.692, 14.576], [-10.678, 0.684, 14.586], [-9.11, 4.1, 15.891], [-4.253, 4.096, 15.844], [-13.887, 4.142, 15.871], [-11.744, 4.749, 18.131], [-23.72, 6.388, 18.117], [-14.122, 2.996, 18.096], [-18.927, 4.718, 18.116], [-16.548, 6.399, 18.068], [-21.336, 3.045, 18.105], [-14.167, 5.508, 18.106], [-11.703, 7.243, 18.08], [-16.505, 3.896, 18.127], [-21.322, 5.554, 18.084], [-18.945, 7.211, 18.108], [-23.755, 3.882, 18.055], [-12.93, 6.385, 20.2], [-10.521, 3.066, 20.202], [-15.33, 4.721, 20.234], [-20.13, 6.375, 20.216], [-17.728, 3.039, 20.218], [-22.535, 4.704, 20.195], [-12.935, 3.876, 20.209], [-10.526, 5.569, 20.216], [-15.327, 7.22, 20.191], [-20.128, 3.879, 20.209], [-17.73, 5.542, 20.2], [-22.528, 7.207, 20.213], [-11.725, 4.712, 22.339], [-23.729, 6.379, 22.339], [-14.126, 3.044, 22.339], [-18.927, 4.712, 22.339], [-16.526, 6.379, 22.339], [-21.328, 3.044, 22.339], [-14.126, 5.546, 22.339], [-11.725, 7.213, 22.339], [-16.526, 3.878, 22.339], [-21.328, 5.546, 22.339], [-18.927, 7.213, 22.339], [-23.728, 3.878, 22.339], [-12.925, 6.379, 24.436], [-10.524, 3.044, 24.436], [-15.326, 4.712, 24.436], [-20.127, 6.379, 24.436], [-17.727, 3.044, 24.436], [-22.528, 4.712, 24.436], [-12.925, 3.878, 24.436], [-10.524, 5.546, 24.436], [-15.326, 7.213, 24.436], [-20.127, 3.878, 24.436], [-17.727, 5.546, 24.436], [-22.528, 7.213, 24.436]]}, "run_times": ["search of a film's placings with PET-MAD (120 atoms): 44 s on 16 vCPUs (AMD EPYC).", "r²SCAN+rVV10 relaxation of a slab, 5 runs (48 to 120 atoms): 40 to 547 s each on 16 vCPUs (AMD EPYC, Intel Xeon).", "r²SCAN+rVV10 levels of a slab (120 atoms): 125 s on 16 vCPUs (AMD EPYC)."]}